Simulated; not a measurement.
{"film": "amorphous In–Ga–Zn oxide (In:Ga:Zn = 1:1:2)", "defect": "one added H", "method": "Plane-wave PAW DFT in VASP 6.6.1, with the potentials In_d, Ga_d_GW, Zn, O and H, at 450 eV, in a periodic amorphous cell of about 72 metal atoms, made self-consistent at the one k-point (¼, ¼, ¼). Each run begins with a rough one in PBEsol, which in a charged cell gives a BRMIX warning, as it starts from neutral atoms. Every run is a single point at a structure that r²SCAN relaxed in our DFT code, in a cell that a learned potential had quenched. A defect's structure is a minimum from a search about one site. It needn't be the lowest there, nor its charge the stable one. The cell has one defect for about 100 O, and a uniform background cancels any charge. Its O are matched to the perfect film's by the least movement, which also names any vacant site, and a distance from the defect is from the nearest of that site and its H. r²SCAN and LAK are meta-GGAs, and HSE06 is a screened hybrid. A quadrupole coupling, as NMR sees it, is C_Q = eQV_zz/h, where V_zz is the largest principal value in size of the electric field gradient at the nucleus, with the atoms at rest and no spin. η is that tensor's asymmetry, from 0 to 1, and near 1 the sign of C_Q means little. Q is 2.85783 for ²H, −25.58 for ¹⁷O, 772 for ¹¹⁵In, 107 for ⁷¹Ga and 122 for ⁶⁷Zn, in mb (Pyykkö, Mol. Phys. 116, 1328, 2018), the last good to 8%. The cores are frozen, so their polarisation is left out. The atoms described are any H, any hydroxyl's O, the nearest metal to any H on metal and, where electrons are trapped, the nearby metal or pair of metals whose spheres gain most s electrons in r²SCAN. Beside an H, those must also match the metals that hold the electrons in our DFT code. If that leaves no O or no metal, the most changed one is added, which is that within 4 Å whose 1s level the defect moves most, up or down. In, Ga and Zn count as bonded to O within 2.65, 2.35 and 2.5 Å, and to H within 2.45, 2.2 and 2.25, and H to O within 1.3.", "film's_making": "The film is modelled by 8 cubic, periodic and stoichiometric cells of 162 atoms, with no surface and no hydrogen of their own. A learned potential cooled each from a melt, at 30 K/ps from 1,900 to 700 K, at no pressure. Most compositions were cooled more slowly, but those like this one then tend to crystallise. r²SCAN relaxed the cells to zero pressure, though a cube keeps a shear stress of about 1 GPa, and aged them: it put a vacancy (neutral, and +2) or a proton at each O, or a hydride beside each metal atom, relaxed, undid that and relaxed again, and kept any form that was over 0.04 eV lower with no O–O or metal–metal bond. A wider search can still find lower ones. A sputtered or ALD film isn't made so, and its structure may differ.", "known_errors": "Against PySCF's r²SCAN with all electrons in 11 small molecules, the gradients at In, Ga and Zn were on average 10 to 12% too small with the usual potentials, and 2 to 4% with semicore ones, which free the next s and p shells. With either they were about 4% too small at O, and 3% too large at H. In four cells of amorphous InGaZnO₄, semicore potentials raised In's by 10%, Ga's by 9% and Zn's by 4%. No value here is corrected for that. In five defects' cells with the usual potentials, a cutoff of 600 eV or four k-points moved an element's in r²SCAN by under 1% on average. No larger cell was tried, and no second code has repeated a film.", "lab_check": "Against seven measured couplings of Zn, Ga and O in crystalline oxides and hydroxides, r²SCAN's median miss was 20%, which misses our bar of 15%, LAK's 20% and HSE06's 18%. r²SCAN's were 20 to 26% too small at three Ga, 43% at the one Zn, and up to 17% too large at three O. With semicore potentials, which we tried afterwards, its median miss was 18%. We found none at In or H, or in a film.", "series": "Quadrupole couplings: added H atoms in amorphous In–Ga–Zn oxide (In:Ga:Zn = 1:1:2)", "cell": {"name": "cell 4, site 83", "atoms_with_no_defect": "In18 Ga18 Zn36 O90", "side_Å": 12.73, "film's_density_g/cm³": 5.67}, "charge": "+1", "hydrogen_is": "a hydroxyl", "atoms_within_4_Å_of_the_defect_or_described_below,_by_their_numbers_in_this_cell,_xyz_in_Å": "H 162: 0.00 0.00 0.00; O 88: 0.55 -0.02 -0.80; Ga 23: 1.92 -1.34 -0.61; Zn 64: 0.79 1.82 -1.54; O 75: -0.71 1.42 2.06; O 151: -2.34 1.37 -0.64; O 80: 2.07 -1.64 1.16; Ga 33: -2.29 1.89 1.10; O 78: -1.39 -2.97 -0.39; In 10: -0.55 -2.43 -2.17; O 119: 1.38 -2.83 -1.55; In 9: 1.15 2.01 2.70; O 83: -2.07 -0.93 -2.75; Ga 25: -3.22 0.09 -1.65; O 105: 2.31 2.60 1.14; O 93: -0.10 1.53 -3.39; O 131: -2.78 -1.76 1.87; Zn 46: 2.99 -0.51 2.35; O 132: 3.47 -0.92 -1.43; O 92: 0.38 3.71 -1.27; Ga 21: -3.05 -2.53 0.22; O 112: 2.69 1.98 -2.18", "nuclei": [{"nucleus": "²H of atom 162", "is": "a hydroxyl's H", "neighbours_(and_how_many_O_each_metal_has)": "nearest O at 0.968 and 2.60 Å; its O has Ga at 1.91 Å (4 O), Zn at 2.00 Å (4 O)", "C_Q_MHz": {"r²SCAN": 0.296, "LAK": 0.297, "HSE06": 0.297}, "η": {"r²SCAN": 0.06, "LAK": 0.06, "HSE06": 0.06}}, {"nucleus": "¹⁷O of atom 88", "is": "a hydroxyl's O", "neighbours_(and_how_many_O_each_metal_has)": "Ga at 1.91 Å (4 O), Zn at 2.00 Å (4 O); H at 0.968 Å", "from_the_defect_Å": 0.97, "in_the_perfect_film": "Ga at 1.82 Å (4 O), Zn at 1.93 Å (4 O), In at 2.29 Å (6 O)", "moved_from_there_Å": 0.46, "in_the_perfect_film_in_r²SCAN": {"C_Q_MHz": 5.44, "η": 0.34}, "C_Q_MHz": {"r²SCAN": 6.51, "LAK": -6.57, "HSE06": 6.63}, "η": {"r²SCAN": 0.97, "LAK": 0.93, "HSE06": 0.94}}, {"nucleus": "⁷¹Ga of atom 23", "is": "the most changed metal within 4 Å", "neighbours": "O at 1.80, 1.80, 1.85 and 1.91 Å; nearest metal Zn at 2.98 Å", "from_the_defect_Å": 2.42, "in_the_perfect_film": "O at 1.82, 1.82, 1.83 and 1.90 Å; nearest metal In at 2.90 Å", "moved_from_there_Å": 0.11, "in_the_perfect_film_in_r²SCAN": {"C_Q_MHz": 20.7, "η": 0.52}, "C_Q_MHz": {"r²SCAN": 15.8, "LAK": 15.9, "HSE06": 16.4}, "η": {"r²SCAN": 0.99, "LAK": 0.98, "HSE06": 1.0}}], "other_atoms_within_4_Å": {"columns": "the atom (and its neighbours), its distance from the defect in Å, C_Q in MHz in the perfect film in r²SCAN, the same here in r²SCAN, LAK and HSE06, and η here in r²SCAN", "rows": ["Zn 64 (4 O) 2.51 -24.5 -15.9 -16.1 -16.6 0.77", "O 75 (InGa2) 2.60 5.55 4.97 4.53 5.22 0.55", "O 151 (Ga2Zn) 2.78 -4.68 -4.56 -4.25 -4.78 0.49", "O 80 (GaZn2) 2.89 5.24 4.72 4.31 4.94 0.48", "Ga 33 (4 O) 3.16 20.4 21.5 21.5 22.4 0.51", "O 78 (InGaZn) 3.31 4.67 4.42 4.00 4.71 0.48", "In 10 (5 O, was 6 O) 3.31 165 298 294 312 0.19", "O 119 (In2Ga) 3.51 5.18 5.98 5.56 6.23 0.42", "In 9 (4 O) 3.56 123 140 138 147 0.32", "O 83 (InGa2Zn) 3.56 -2.46 2.22 2.06 2.32 0.84", "Ga 25 (4 O) 3.62 -13.3 -13.4 -13.4 -14.2 0.56", "O 105 (InGaZn) 3.66 4.23 4.19 3.86 4.41 0.40", "O 93 (InGaZn2) 3.72 3.19 -2.94 -2.73 -3.10 0.81", "O 131 (InGaZn) 3.79 4.01 3.91 3.63 4.08 0.08", "Zn 46 (4 O) 3.84 -26.8 -22.7 -22.8 -23.9 0.38", "O 132 (InGaZn) 3.86 5.03 5.10 4.67 5.38 0.39", "O 92 (In2Zn2) 3.93 -3.02 3.24 3.16 3.33 0.73", "Ga 21 (4 O) 3.97 6.7 6.4 6.4 6.7 0.79", "O 112 (In2Zn2) 3.99 2.13 2.22 2.02 2.39 0.67"]}, "run_times": ["r²SCAN ground state, with core levels and field gradients, in VASP, 2 runs (162 to 163 atoms): 591 to 636 s each on 16 vCPUs (Intel Xeon).", "LAK ground state, with core levels and field gradients, in VASP (163 atoms): 608 s on 16 vCPUs (AMD EPYC).", "HSE06 ground state, with core levels and field gradients, in VASP (163 atoms): 2,549 s on 16 vCPUs (AMD EPYC)."]}